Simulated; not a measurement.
{"material": "amorphous B₀.₇La₀.₃O₁.₅ on 4H-SiC", "family": "amorphous insulators on GaN and silicon carbide", "design": {"channel": "4H-SiC", "host": "B", "guest": "La", "share": 0.3, "nitrogen": 0}, "what": "one periodic stack of amorphous B₀.₇La₀.₃O₁.₅ and 4H-SiC(0001), with two interfaces", "formula": "La13B31C120H24O78Si120", "method": "Quenched from the melt with the learned potential PET-MAD, and partly relaxed in r²SCAN with the channel's inner planes held. The barriers use this stack's line-up, HSE06 edges for the channel, and dielectric-dependent PBE0 edges for the vibrating glass. The channel is two mirrored halves, whose backs are capped with hydrogen and face each other across a gap.", "check_against_measurements": {"summary": "Barriers for holes were compared with 18 photoemission values from three groups, mostly of simple oxides on GaN. A change of insulator within one group's values was 0.63 eV off, against 1.03 eV for predicting no change, but among the metal oxides alone it was hardly better than predicting no change. Barriers for electrons failed the same check (1.6 eV off, no better than no change), and oxynitrides, the interface's own dipole and the other properties are unchecked.", "properties": {"barrier for holes": {"bar": "missed, with an error in a change of 0.63 eV, where 0.5 was allowed and predicting no change gives 1.03", "least_change_taken_as_resolved": "0.65 eV"}}, "failed": {"barrier for electrons": "an error in a change of 1.63 eV, against a bar of 0.50 and 1.60 for predicting no change"}}, "known_limit": "Against 12 measured cases on GaN and SiC, ten of this method's conduction edges were within about 0.8 eV, as often high as low. MgO's was about 3 eV too low, and that of an oxide of Al and Ti 1.5 eV too high. So a change in the barrier for electrons between insulators was no better than predicting none.", "caveats": ["By our own rule, a cell is partly crystallised if its cations' strongest Bragg peak is over half a perfect crystal's. Glassy ones have 0.15 to 0.4 of it, and some lie between.", "The hybrid's gaps of these glasses can miss those of real films by about 2 eV either way. Silica's is 9.9 eV against a measured 8.9 (Afanas'ev and Stesmans, 2000), and MgO's barriers on GaN are 2.3 eV for holes and 0.1 for electrons, against a measured 1.2 and 2.8 (Supardan and colleagues, 2019)."], "quench_ps": 13.8, "partly_crystallised": false, "strongest_bragg_peak_of_the_cations": 0.168, "barriers_ev": {"electrons": 1.886, "holes": 2.57}, "r2scan_gap_at_one_k_point_ev": 2.22, "largest_force_left_ev_angstrom": 0.208, "structure_from_learned_potential": {"lattice_angstrom": [[9.228, 5.328, 0.0], [-9.228, 5.328, 0.0], [0.0, 0.0, 45.263]], "sites_fractional": [["Si", 0.0027, 0.494, 0.6061], ["Si", 0.1568, 0.8292, 0.6067], ["Si", 0.998, 0.0009, 0.6065], ["Si", 0.1623, 0.3318, 0.6046], ["Si", 0.3346, 0.6739, 0.6077], ["Si", 0.3326, 0.1681, 0.6046], ["Si", 0.5016, 0.504, 0.6055], ["Si", 0.6658, 0.8299, 0.6038], ["Si", 0.4943, 0.0054, 0.6042], ["Si", 0.66, 0.3291, 0.6063], ["Si", 0.8274, 0.6686, 0.6058], ["Si", 0.8207, 0.1559, 0.6079], ["C", 0.1644, 0.6653, 0.5924], ["C", 0.3248, 0.9972, 0.5913], ["C", 0.1658, 0.1675, 0.5921], ["C", 0.3317, 0.5027, 0.5931], ["C", 0.5, 0.8381, 0.5924], ["C", 0.4986, 0.3357, 0.5912], ["C", 0.664, 0.665, 0.5896], ["C", 0.8313, 0.9981, 0.5917], ["C", 0.6632, 0.1671, 0.591], ["C", 0.833, 0.4989, 0.595], ["C", 0.9948, 0.8327, 0.5918], ["C", 0.9928, 0.3257, 0.592], ["Si", 0.1664, 0.6664, 0.5504], ["Si", 0.3315, 0.9992, 0.5498], ["Si", 0.1665, 0.1667, 0.55], ["Si", 0.3332, 0.5009, 0.5505], ["Si", 0.4999, 0.8343, 0.5501], ["Si", 0.5, 0.3339, 0.5498], ["Si", 0.6665, 0.6664, 0.549], ["Si", 0.8331, 0.9999, 0.5501], ["Si", 0.6665, 0.1668, 0.5498], ["Si", 0.8333, 0.4997, 0.5509], ["Si", 0.9989, 0.8332, 0.5502], ["Si", 0.9981, 0.3315, 0.5501], ["C", 0.1667, 0.5, 0.536], ["C", 0.3333, 0.8333, 0.536], ["C", 0.1667, 1.0, 0.536], ["C", 0.3333, 0.3333, 0.536], ["C", 0.5, 0.6667, 0.536], ["C", 0.5, 0.1667, 0.536], ["C", 0.6667, 0.5, 0.536], ["C", 0.8333, 0.8333, 0.536], ["C", 0.6667, 1.0, 0.536], ["C", 0.8333, 0.3333, 0.536], ["C", 0.0, 0.6667, 0.536], ["C", 0.0, 0.1667, 0.536], ["Si", 0.1667, 0.5, 0.4942], ["Si", 0.3333, 0.8333, 0.4942], ["Si", 0.1667, 1.0, 0.4942], ["Si", 0.3333, 0.3333, 0.4942], ["Si", 0.5, 0.6667, 0.4942], ["Si", 0.5, 0.1667, 0.4942], ["Si", 0.6667, 0.5, 0.4942], ["Si", 0.8333, 0.8333, 0.4942], ["Si", 0.6667, 1.0, 0.4942], ["Si", 0.8333, 0.3333, 0.4942], ["Si", 0.0, 0.6667, 0.4942], ["Si", 0.0, 0.1667, 0.4942], ["C", 0.1667, 0.6667, 0.4803], ["C", 0.3333, 0.0, 0.4803], ["C", 0.1667, 0.1667, 0.4803], ["C", 0.3333, 0.5, 0.4803], ["C", 0.5, 0.8333, 0.4803], ["C", 0.5, 0.3333, 0.4803], ["C", 0.6667, 0.6667, 0.4803], ["C", 0.8333, 0.0, 0.4803], ["C", 0.6667, 0.1667, 0.4803], ["C", 0.8333, 0.5, 0.4803], ["C", 0.0, 0.8333, 0.4803], ["C", 0.0, 0.3333, 0.4803], ["Si", 0.1667, 0.6667, 0.4386], ["Si", 0.3333, 0.0, 0.4386], ["Si", 0.1667, 0.1667, 0.4386], ["Si", 0.3333, 0.5, 0.4386], ["Si", 0.5, 0.8333, 0.4386], ["Si", 0.5, 0.3333, 0.4386], ["Si", 0.6667, 0.6667, 0.4386], ["Si", 0.8333, 0.0, 0.4386], ["Si", 0.6667, 0.1667, 0.4386], ["Si", 0.8333, 0.5, 0.4386], ["Si", 0.0, 0.8333, 0.4386], ["Si", 0.0, 0.3333, 0.4386], ["C", 1.0, 0.5, 0.4248], ["C", 0.1667, 0.8333, 0.4248], ["C", 0.0, 0.0, 0.4248], ["C", 0.1667, 0.3333, 0.4248], ["C", 0.3333, 0.6667, 0.4248], ["C", 0.3333, 0.1667, 0.4248], ["C", 0.5, 0.5, 0.4248], ["C", 0.6667, 0.8333, 0.4248], ["C", 0.5, 1.0, 0.4248], ["C", 0.6667, 0.3333, 0.4248], ["C", 0.8333, 0.6667, 0.4248], ["C", 0.8333, 0.1667, 0.4248], ["Si", 1.0, 0.5, 0.3829], ["Si", 0.1667, 0.8333, 0.3829], ["Si", 0.0, 0.0, 0.3829], ["Si", 0.1667, 0.3333, 0.3829], ["Si", 0.3333, 0.6667, 0.3829], ["Si", 0.3333, 0.1667, 0.3829], ["Si", 0.5, 0.5, 0.3829], ["Si", 0.6667, 0.8333, 0.3829], ["Si", 0.5, 1.0, 0.3829], ["Si", 0.6667, 0.3333, 0.3829], ["Si", 0.8333, 0.6667, 0.3829], ["Si", 0.8333, 0.1667, 0.3829], ["C", 0.1667, 0.6667, 0.369], ["C", 0.3333, 0.0, 0.369], ["C", 0.1667, 0.1667, 0.369], ["C", 0.3333, 0.5, 0.369], ["C", 0.5, 0.8333, 0.369], ["C", 0.5, 0.3333, 0.369], ["C", 0.6667, 0.6667, 0.369], ["C", 0.8333, 0.0, 0.369], ["C", 0.6667, 0.1667, 0.369], ["C", 0.8333, 0.5, 0.369], ["C", 0.0, 0.8333, 0.369], ["C", 0.0, 0.3333, 0.369], ["H", 0.1667, 0.6667, 0.3454], ["H", 0.3333, 0.0, 0.3454], ["H", 0.1667, 0.1667, 0.3454], ["H", 0.3333, 0.5, 0.3454], ["H", 0.5, 0.8333, 0.3454], ["H", 0.5, 0.3333, 0.3454], ["H", 0.6667, 0.6667, 0.3454], ["H", 0.8333, 0.0, 0.3454], ["H", 0.6667, 0.1667, 0.3454], ["H", 0.8333, 0.5, 0.3454], ["H", 0.0, 0.8333, 0.3454], ["H", 0.0, 0.3333, 0.3454], ["Si", 0.9998, 0.498, 0.9998], ["Si", 0.1665, 0.832, 0.0026], ["Si", 0.9984, 0.9937, 0.9984], ["Si", 0.1701, 0.3318, 0.9995], ["Si", 0.3279, 0.6711, 1.0], ["Si", 0.3328, 0.17, 0.0007], ["Si", 0.4946, 0.497, 0.9999], ["Si", 0.6682, 0.8413, 0.9989], ["Si", 0.4987, 0.0042, 0.9995], ["Si", 0.6684, 0.337, 0.0016], ["Si", 0.8315, 0.6611, 0.0018], ["Si", 0.8328, 0.1628, 0.001], ["C", 0.1637, 0.6652, 0.0153], ["C", 0.3324, 0.0025, 0.014], ["C", 0.1639, 0.1638, 0.0136], ["C", 0.3316, 0.5034, 0.0133], ["C", 0.4988, 0.8357, 0.0128], ["C", 0.5002, 0.3345, 0.0147], ["C", 0.6642, 0.6681, 0.0116], ["C", 0.8349, 0.9984, 0.0143], ["C", 0.6671, 0.1684, 0.0137], ["C", 0.8343, 0.4986, 0.0153], ["C", 0.9977, 0.8295, 0.0141], ["C", 0.0015, 0.331, 0.0127], ["Si", 0.166, 0.666, 0.0563], ["Si", 0.3335, 0.0009, 0.0558], ["Si", 0.1656, 0.1659, 0.0554], ["Si", 0.3328, 0.5008, 0.0554], ["Si", 0.4999, 0.8337, 0.0552], ["Si", 0.5, 0.3335, 0.0561], ["Si", 0.6658, 0.6672, 0.0551], ["Si", 0.8339, 0.9996, 0.0557], ["Si", 0.6666, 0.1669, 0.0557], ["Si", 0.8339, 0.4998, 0.0564], ["Si", 0.9995, 0.8328, 0.0559], ["Si", 0.0006, 0.3328, 0.0552], ["C", 0.1667, 0.5, 0.0694], ["C", 0.3333, 0.8333, 0.0694], ["C", 0.1667, 1.0, 0.0694], ["C", 0.3333, 0.3333, 0.0694], ["C", 0.5, 0.6667, 0.0694], ["C", 0.5, 0.1667, 0.0694], ["C", 0.6667, 0.5, 0.0694], ["C", 0.8333, 0.8333, 0.0694], ["C", 0.6667, 1.0, 0.0694], ["C", 0.8333, 0.3333, 0.0694], ["C", 0.0, 0.6667, 0.0694], ["C", 0.0, 0.1667, 0.0694], ["Si", 0.1667, 0.5, 0.1113], ["Si", 0.3333, 0.8333, 0.1113], ["Si", 0.1667, 1.0, 0.1113], ["Si", 0.3333, 0.3333, 0.1113], ["Si", 0.5, 0.6667, 0.1113], ["Si", 0.5, 0.1667, 0.1113], ["Si", 0.6667, 0.5, 0.1113], ["Si", 0.8333, 0.8333, 0.1113], ["Si", 0.6667, 1.0, 0.1113], ["Si", 0.8333, 0.3333, 0.1113], ["Si", 0.0, 0.6667, 0.1113], ["Si", 0.0, 0.1667, 0.1113], ["C", 0.1667, 0.6667, 0.1252], ["C", 0.3333, 0.0, 0.1252], ["C", 0.1667, 0.1667, 0.1252], ["C", 0.3333, 0.5, 0.1252], ["C", 0.5, 0.8333, 0.1252], ["C", 0.5, 0.3333, 0.1252], ["C", 0.6667, 0.6667, 0.1252], ["C", 0.8333, 0.0, 0.1252], ["C", 0.6667, 0.1667, 0.1252], ["C", 0.8333, 0.5, 0.1252], ["C", 0.0, 0.8333, 0.1252], ["C", 0.0, 0.3333, 0.1252], ["Si", 0.1667, 0.6667, 0.1669], ["Si", 0.3333, 0.0, 0.1669], ["Si", 0.1667, 0.1667, 0.1669], ["Si", 0.3333, 0.5, 0.1669], ["Si", 0.5, 0.8333, 0.1669], ["Si", 0.5, 0.3333, 0.1669], ["Si", 0.6667, 0.6667, 0.1669], ["Si", 0.8333, 0.0, 0.1669], ["Si", 0.6667, 0.1667, 0.1669], ["Si", 0.8333, 0.5, 0.1669], ["Si", 0.0, 0.8333, 0.1669], ["Si", 0.0, 0.3333, 0.1669], ["C", 1.0, 0.5, 0.1807], ["C", 0.1667, 0.8333, 0.1807], ["C", 0.0, 0.0, 0.1807], ["C", 0.1667, 0.3333, 0.1807], ["C", 0.3333, 0.6667, 0.1807], ["C", 0.3333, 0.1667, 0.1807], ["C", 0.5, 0.5, 0.1807], ["C", 0.6667, 0.8333, 0.1807], ["C", 0.5, 1.0, 0.1807], ["C", 0.6667, 0.3333, 0.1807], ["C", 0.8333, 0.6667, 0.1807], ["C", 0.8333, 0.1667, 0.1807], ["Si", 1.0, 0.5, 0.2225], ["Si", 0.1667, 0.8333, 0.2225], ["Si", 0.0, 0.0, 0.2225], ["Si", 0.1667, 0.3333, 0.2225], ["Si", 0.3333, 0.6667, 0.2225], ["Si", 0.3333, 0.1667, 0.2225], ["Si", 0.5, 0.5, 0.2225], ["Si", 0.6667, 0.8333, 0.2225], ["Si", 0.5, 1.0, 0.2225], ["Si", 0.6667, 0.3333, 0.2225], ["Si", 0.8333, 0.6667, 0.2225], ["Si", 0.8333, 0.1667, 0.2225], ["C", 0.1667, 0.6667, 0.2364], ["C", 0.3333, 0.0, 0.2364], ["C", 0.1667, 0.1667, 0.2364], ["C", 0.3333, 0.5, 0.2364], ["C", 0.5, 0.8333, 0.2364], ["C", 0.5, 0.3333, 0.2364], ["C", 0.6667, 0.6667, 0.2364], ["C", 0.8333, 0.0, 0.2364], ["C", 0.6667, 0.1667, 0.2364], ["C", 0.8333, 0.5, 0.2364], ["C", 0.0, 0.8333, 0.2364], ["C", 0.0, 0.3333, 0.2364], ["H", 0.1667, 0.6667, 0.2601], ["H", 0.3333, 0.0, 0.2601], ["H", 0.1667, 0.1667, 0.2601], ["H", 0.3333, 0.5, 0.2601], ["H", 0.5, 0.8333, 0.2601], ["H", 0.5, 0.3333, 0.2601], ["H", 0.6667, 0.6667, 0.2601], ["H", 0.8333, 0.0, 0.2601], ["H", 0.6667, 0.1667, 0.2601], ["H", 0.8333, 0.5, 0.2601], ["H", 0.0, 0.8333, 0.2601], ["H", 0.0, 0.3333, 0.2601], ["O", 0.4831, 0.0346, 0.6403], ["La", 0.1775, 0.6925, 0.678], ["O", 0.1482, 0.4497, 0.685], ["B", 0.658, 0.6639, 0.6513], ["O", 0.0933, 0.4676, 0.8655], ["O", 0.0455, 0.7629, 0.8428], ["La", 0.519, 0.2135, 0.7667], ["B", 0.9188, 0.9843, 0.8755], ["O", 0.2883, 0.418, 0.7367], ["B", 0.5814, 0.6621, 0.7064], ["La", 0.9524, 0.8833, 0.6825], ["O", 0.993, 0.9646, 0.9632], ["B", 0.7361, 0.0124, 0.9495], ["B", 0.3735, 0.114, 0.8291], ["O", 0.204, 0.3345, 0.9633], ["O", 0.2225, 0.0168, 0.6945], ["O", 0.9418, 0.1485, 0.7925], ["B", 0.9207, 0.6434, 0.8478], ["La", 0.6996, 0.6801, 0.7847], ["B", 0.4225, 0.9581, 0.8628], ["O", 0.3598, 0.1777, 0.641], ["O", 0.167, 0.3036, 0.8461], ["O", 0.0228, 0.9927, 0.8906], ["B", 0.3396, 0.3317, 0.9534], ["O", 0.5602, 0.6678, 0.831], ["B", 0.056, 0.2735, 0.7825], ["O", 0.3014, 0.6851, 0.9637], ["O", 0.7938, 0.2988, 0.764], ["O", 0.6605, 0.8003, 0.6399], ["La", 0.5657, 0.7856, 0.8777], ["O", 0.0749, 0.677, 0.7288], ["La", 0.6038, 0.9429, 0.6742], ["O", 0.0014, 0.4967, 0.9644], ["B", 0.2784, 0.2846, 0.8347], ["O", 0.679, 0.3636, 0.9647], ["O", 0.799, 0.676, 0.6417], ["O", 0.3778, 0.9123, 0.7012], ["O", 0.2904, 0.7654, 0.7931], ["O", 0.711, 0.0269, 0.9203], ["O", 0.3756, 0.5519, 0.9036], ["O", 0.815, 0.5507, 0.7203], ["O", 0.4798, 0.7032, 0.7063], ["O", 0.6118, 0.6043, 0.7308], ["O", 0.0481, 0.3957, 0.7765], ["O", 0.5496, 0.4818, 0.8913], ["La", 0.9883, 0.816, 0.9257], ["B", 0.6465, 0.9254, 0.7623], ["B", 0.7741, 0.1747, 0.9083], ["O", 0.007, 0.0098, 0.642], ["La", 0.6613, 0.3576, 0.8541], ["O", 0.4688, 0.4649, 0.9643], ["La", 0.0688, 0.7926, 0.7921], ["O", 0.8183, 0.1395, 0.965], ["B", 0.1069, 0.4163, 0.6569], ["O", 0.3382, 0.1976, 0.9645], ["O", 0.0312, 0.4786, 0.6427], ["O", 0.7896, 0.5971, 0.8343], ["O", 0.0442, 0.1291, 0.7062], ["O", 0.4271, 0.8791, 0.8385], ["O", 0.3434, 0.6987, 0.6432], ["O", 0.6242, 0.2975, 0.642], ["B", 0.187, 0.4393, 0.8501], ["B", 0.2182, 0.7391, 0.9502], ["O", 0.7369, 0.7195, 0.9063], ["O", 0.7901, 0.1265, 0.6428], ["B", 0.3451, 0.0151, 0.6942], ["O", 0.4781, 0.1585, 0.6835], ["O", 0.5321, 0.7916, 0.7667], ["O", 0.5297, 0.5319, 0.6416], ["O", 0.9302, 0.9153, 0.802], ["B", 0.923, 0.4131, 0.7753], ["O", 0.4461, 0.9198, 0.8897], ["La", 0.2712, 0.283, 0.6908], ["O", 0.6723, 0.6811, 0.6827], ["La", 0.301, 0.6406, 0.7478], ["O", 0.8546, 0.3297, 0.8432], ["O", 0.4133, 0.4099, 0.83], ["O", 0.9161, 0.2604, 0.9082], ["La", 0.1173, 0.4559, 0.9238], ["O", 0.1902, 0.2835, 0.7812], ["O", 0.9197, 0.5431, 0.8705], ["B", 0.8936, 0.0033, 0.7884], ["O", 0.495, 0.017, 0.9639], ["O", 0.8038, 0.9642, 0.8633], ["O", 0.5717, 0.37, 0.7115], ["O", 0.8198, 0.6302, 0.9651], ["O", 0.6752, 0.2146, 0.8995], ["B", 0.4314, 0.5475, 0.8329], ["O", 0.6779, 0.8769, 0.9627], ["B", 0.4183, 0.4546, 0.9058], ["B", 0.9535, 0.4399, 0.8585], ["O", 0.172, 0.7124, 0.9224], ["O", 0.796, 0.9702, 0.7031], ["O", 0.2634, 0.1531, 0.833], ["O", 0.779, 0.9327, 0.7681], ["O", 0.4046, 0.0764, 0.8597], ["O", 0.3164, 0.2158, 0.7474], ["O", 0.1751, 0.8258, 0.966], ["B", 0.5921, 0.2592, 0.7036], ["O", 0.8848, 0.1938, 0.7298], ["O", 0.7391, 0.5038, 0.9209], ["O", 0.3488, 0.3259, 0.9214], ["O", 0.644, 0.4562, 0.7623], ["O", 0.9194, 0.7561, 0.7509], ["B", 0.7616, 0.1892, 0.7415], ["O", 0.6417, 0.0471, 0.7541], ["O", 0.1549, 0.3348, 0.6416], ["O", 0.509, 0.2241, 0.8168], ["O", 0.3133, 0.5599, 0.8417], ["O", 0.94, 0.5374, 0.7852], ["O", 0.6698, 0.2067, 0.7162], ["B", 0.937, 0.6577, 0.7341], ["B", 0.3515, 0.873, 0.8126], ["B", 0.9069, 0.1007, 0.7129], ["O", 0.1329, 0.8145, 0.6423], ["B", 0.49, 0.1727, 0.6495], ["O", 0.3209, 0.9862, 0.8092], ["B", 0.7466, 0.4956, 0.951], ["B", 0.6782, 0.5769, 0.9064], ["La", 0.46, 0.1096, 0.9232], ["B", 0.6685, 0.4999, 0.7311], ["B", 0.2671, 0.3063, 0.7548]]}, "structure_after_r2scan": {"lattice_angstrom": [[9.228, 5.328, 0.0], [-9.228, 5.328, 0.0], [0.0, 0.0, 45.263]], "sites_fractional": [["Si", 0.0062, 0.4957, 0.6063], ["Si", 0.1582, 0.8289, 0.6067], ["Si", 0.9999, 0.0012, 0.6056], ["Si", 0.1652, 0.3328, 0.6044], ["Si", 0.3373, 0.6744, 0.6068], ["Si", 0.3361, 0.1695, 0.605], ["Si", 0.5045, 0.5054, 0.6053], ["Si", 0.668, 0.8314, 0.6034], ["Si", 0.4975, 0.0067, 0.6046], ["Si", 0.6639, 0.3312, 0.6057], ["Si", 0.8304, 0.6697, 0.605], ["Si", 0.825, 0.1586, 0.6071], ["C", 0.1667, 0.6664, 0.5922], ["C", 0.3273, 0.9978, 0.5918], ["C", 0.1689, 0.1684, 0.5922], ["C", 0.3341, 0.503, 0.5929], ["C", 0.5025, 0.8395, 0.5922], ["C", 0.501, 0.3369, 0.5912], ["C", 0.6661, 0.6662, 0.5893], ["C", 0.8335, 0.9993, 0.5913], ["C", 0.6658, 0.1682, 0.5908], ["C", 0.8361, 0.5003, 0.5948], ["C", 0.9977, 0.8334, 0.5914], ["C", 0.9959, 0.3275, 0.5919], ["Si", 0.1666, 0.6665, 0.5504], ["Si", 0.3317, 0.9991, 0.55], ["Si", 0.1673, 0.1669, 0.55], ["Si", 0.3337, 0.5008, 0.5504], ["Si", 0.5004, 0.8349, 0.5501], ["Si", 0.5002, 0.3341, 0.5498], ["Si", 0.6667, 0.6665, 0.5489], ["Si", 0.8334, 0.9999, 0.5499], ["Si", 0.6667, 0.1668, 0.5498], ["Si", 0.8341, 0.4998, 0.5508], ["Si", 0.9994, 0.8333, 0.55], ["Si", 0.9986, 0.3318, 0.5501], ["C", 0.1667, 0.5, 0.536], ["C", 0.3333, 0.8333, 0.536], ["C", 0.1667, 1.0, 0.536], ["C", 0.3333, 0.3333, 0.536], ["C", 0.5, 0.6667, 0.536], ["C", 0.5, 0.1667, 0.536], ["C", 0.6667, 0.5, 0.536], ["C", 0.8333, 0.8333, 0.536], ["C", 0.6667, 1.0, 0.536], ["C", 0.8333, 0.3333, 0.536], ["C", 0.0, 0.6667, 0.536], ["C", 0.0, 0.1667, 0.536], ["Si", 0.1667, 0.5, 0.4942], ["Si", 0.3333, 0.8333, 0.4942], ["Si", 0.1667, 1.0, 0.4942], ["Si", 0.3333, 0.3333, 0.4942], ["Si", 0.5, 0.6667, 0.4942], ["Si", 0.5, 0.1667, 0.4942], ["Si", 0.6667, 0.5, 0.4942], ["Si", 0.8333, 0.8333, 0.4942], ["Si", 0.6667, 1.0, 0.4942], ["Si", 0.8333, 0.3333, 0.4942], ["Si", 0.0, 0.6667, 0.4942], ["Si", 0.0, 0.1667, 0.4942], ["C", 0.1667, 0.6667, 0.4803], ["C", 0.3333, 0.0, 0.4803], ["C", 0.1667, 0.1667, 0.4803], ["C", 0.3333, 0.5, 0.4803], ["C", 0.5, 0.8333, 0.4803], ["C", 0.5, 0.3333, 0.4803], ["C", 0.6667, 0.6667, 0.4803], ["C", 0.8333, 0.0, 0.4803], ["C", 0.6667, 0.1667, 0.4803], ["C", 0.8333, 0.5, 0.4803], ["C", 0.0, 0.8333, 0.4803], ["C", 0.0, 0.3333, 0.4803], ["Si", 0.1667, 0.6667, 0.4386], ["Si", 0.3333, 0.0, 0.4386], ["Si", 0.1667, 0.1667, 0.4386], ["Si", 0.3333, 0.5, 0.4386], ["Si", 0.5, 0.8333, 0.4386], ["Si", 0.5, 0.3333, 0.4386], ["Si", 0.6667, 0.6667, 0.4386], ["Si", 0.8333, 0.0, 0.4386], ["Si", 0.6667, 0.1667, 0.4386], ["Si", 0.8333, 0.5, 0.4386], ["Si", 0.0, 0.8333, 0.4386], ["Si", 0.0, 0.3333, 0.4386], ["C", 1.0, 0.5, 0.4248], ["C", 0.1667, 0.8333, 0.4248], ["C", 0.0, 0.0, 0.4248], ["C", 0.1667, 0.3333, 0.4248], ["C", 0.3333, 0.6667, 0.4248], ["C", 0.3333, 0.1667, 0.4248], ["C", 0.5, 0.5, 0.4248], ["C", 0.6667, 0.8333, 0.4248], ["C", 0.5, 1.0, 0.4248], ["C", 0.6667, 0.3333, 0.4248], ["C", 0.8333, 0.6667, 0.4248], ["C", 0.8333, 0.1667, 0.4248], ["Si", 1.0, 0.5, 0.3829], ["Si", 0.1667, 0.8333, 0.3829], ["Si", 0.0, 0.0, 0.3829], ["Si", 0.1667, 0.3333, 0.3829], ["Si", 0.3333, 0.6667, 0.3829], ["Si", 0.3333, 0.1667, 0.3829], ["Si", 0.5, 0.5, 0.3829], ["Si", 0.6667, 0.8333, 0.3829], ["Si", 0.5, 1.0, 0.3829], ["Si", 0.6667, 0.3333, 0.3829], ["Si", 0.8333, 0.6667, 0.3829], ["Si", 0.8333, 0.1667, 0.3829], ["C", 0.1667, 0.6667, 0.369], ["C", 0.3333, 0.0, 0.369], ["C", 0.1667, 0.1667, 0.369], ["C", 0.3333, 0.5, 0.369], ["C", 0.5, 0.8333, 0.369], ["C", 0.5, 0.3333, 0.369], ["C", 0.6667, 0.6667, 0.369], ["C", 0.8333, 0.0, 0.369], ["C", 0.6667, 0.1667, 0.369], ["C", 0.8333, 0.5, 0.369], ["C", 0.0, 0.8333, 0.369], ["C", 0.0, 0.3333, 0.369], ["H", 0.1667, 0.6667, 0.3454], ["H", 0.3333, 0.0, 0.3454], ["H", 0.1667, 0.1667, 0.3454], ["H", 0.3333, 0.5, 0.3454], ["H", 0.5, 0.8333, 0.3454], ["H", 0.5, 0.3333, 0.3454], ["H", 0.6667, 0.6667, 0.3454], ["H", 0.8333, 0.0, 0.3454], ["H", 0.6667, 0.1667, 0.3454], ["H", 0.8333, 0.5, 0.3454], ["H", 0.0, 0.8333, 0.3454], ["H", 0.0, 0.3333, 0.3454], ["Si", 0.9998, 0.4972, 0.9992], ["Si", 0.1676, 0.8323, 0.0025], ["Si", 0.9998, 0.9942, 0.9983], ["Si", 0.172, 0.3314, 0.9988], ["Si", 0.3287, 0.6706, 0.9998], ["Si", 0.334, 0.169, 0.0007], ["Si", 0.496, 0.4966, 0.9999], ["Si", 0.6692, 0.8393, 0.9991], ["Si", 0.5, 0.0034, 0.9994], ["Si", 0.6686, 0.3355, 0.0016], ["Si", 0.8314, 0.6594, 0.0006], ["Si", 0.8333, 0.1618, 0.0006], ["C", 0.1641, 0.6647, 0.0151], ["C", 0.3336, 0.002, 0.014], ["C", 0.1653, 0.1637, 0.0135], ["C", 0.3326, 0.5033, 0.0131], ["C", 0.4998, 0.8346, 0.0127], ["C", 0.5011, 0.3336, 0.0148], ["C", 0.6656, 0.6671, 0.0115], ["C", 0.8359, 0.998, 0.0143], ["C", 0.6682, 0.1678, 0.0136], ["C", 0.8347, 0.4982, 0.0149], ["C", 0.9978, 0.8284, 0.0135], ["C", 0.0024, 0.3303, 0.0122], ["Si", 0.1658, 0.6657, 0.0561], ["Si", 0.3337, 0.0009, 0.0558], ["Si", 0.1657, 0.1659, 0.0553], ["Si", 0.3329, 0.5008, 0.0552], ["Si", 0.4999, 0.8335, 0.0551], ["Si", 0.5001, 0.3332, 0.056], ["Si", 0.6662, 0.6669, 0.055], ["Si", 0.8342, 0.9996, 0.0556], ["Si", 0.6667, 0.1668, 0.0556], ["Si", 0.8341, 0.4998, 0.0561], ["Si", 0.9991, 0.8321, 0.0556], ["Si", 0.0009, 0.3326, 0.055], ["C", 0.1667, 0.5, 0.0694], ["C", 0.3333, 0.8333, 0.0694], ["C", 0.1667, 1.0, 0.0694], ["C", 0.3333, 0.3333, 0.0694], ["C", 0.5, 0.6667, 0.0694], ["C", 0.5, 0.1667, 0.0694], ["C", 0.6667, 0.5, 0.0694], ["C", 0.8333, 0.8333, 0.0694], ["C", 0.6667, 1.0, 0.0694], ["C", 0.8333, 0.3333, 0.0694], ["C", 0.0, 0.6667, 0.0694], ["C", 0.0, 0.1667, 0.0694], ["Si", 0.1667, 0.5, 0.1113], ["Si", 0.3333, 0.8333, 0.1113], ["Si", 0.1667, 1.0, 0.1113], ["Si", 0.3333, 0.3333, 0.1113], ["Si", 0.5, 0.6667, 0.1113], ["Si", 0.5, 0.1667, 0.1113], ["Si", 0.6667, 0.5, 0.1113], ["Si", 0.8333, 0.8333, 0.1113], ["Si", 0.6667, 1.0, 0.1113], ["Si", 0.8333, 0.3333, 0.1113], ["Si", 0.0, 0.6667, 0.1113], ["Si", 0.0, 0.1667, 0.1113], ["C", 0.1667, 0.6667, 0.1252], ["C", 0.3333, 0.0, 0.1252], ["C", 0.1667, 0.1667, 0.1252], ["C", 0.3333, 0.5, 0.1252], ["C", 0.5, 0.8333, 0.1252], ["C", 0.5, 0.3333, 0.1252], ["C", 0.6667, 0.6667, 0.1252], ["C", 0.8333, 0.0, 0.1252], ["C", 0.6667, 0.1667, 0.1252], ["C", 0.8333, 0.5, 0.1252], ["C", 0.0, 0.8333, 0.1252], ["C", 0.0, 0.3333, 0.1252], ["Si", 0.1667, 0.6667, 0.1669], ["Si", 0.3333, 0.0, 0.1669], ["Si", 0.1667, 0.1667, 0.1669], ["Si", 0.3333, 0.5, 0.1669], ["Si", 0.5, 0.8333, 0.1669], ["Si", 0.5, 0.3333, 0.1669], ["Si", 0.6667, 0.6667, 0.1669], ["Si", 0.8333, 0.0, 0.1669], ["Si", 0.6667, 0.1667, 0.1669], ["Si", 0.8333, 0.5, 0.1669], ["Si", 0.0, 0.8333, 0.1669], ["Si", 0.0, 0.3333, 0.1669], ["C", 1.0, 0.5, 0.1807], ["C", 0.1667, 0.8333, 0.1807], ["C", 0.0, 0.0, 0.1807], ["C", 0.1667, 0.3333, 0.1807], ["C", 0.3333, 0.6667, 0.1807], ["C", 0.3333, 0.1667, 0.1807], ["C", 0.5, 0.5, 0.1807], ["C", 0.6667, 0.8333, 0.1807], ["C", 0.5, 1.0, 0.1807], ["C", 0.6667, 0.3333, 0.1807], ["C", 0.8333, 0.6667, 0.1807], ["C", 0.8333, 0.1667, 0.1807], ["Si", 1.0, 0.5, 0.2225], ["Si", 0.1667, 0.8333, 0.2225], ["Si", 0.0, 0.0, 0.2225], ["Si", 0.1667, 0.3333, 0.2225], ["Si", 0.3333, 0.6667, 0.2225], ["Si", 0.3333, 0.1667, 0.2225], ["Si", 0.5, 0.5, 0.2225], ["Si", 0.6667, 0.8333, 0.2225], ["Si", 0.5, 1.0, 0.2225], ["Si", 0.6667, 0.3333, 0.2225], ["Si", 0.8333, 0.6667, 0.2225], ["Si", 0.8333, 0.1667, 0.2225], ["C", 0.1667, 0.6667, 0.2364], ["C", 0.3333, 0.0, 0.2364], ["C", 0.1667, 0.1667, 0.2364], ["C", 0.3333, 0.5, 0.2364], ["C", 0.5, 0.8333, 0.2364], ["C", 0.5, 0.3333, 0.2364], ["C", 0.6667, 0.6667, 0.2364], ["C", 0.8333, 0.0, 0.2364], ["C", 0.6667, 0.1667, 0.2364], ["C", 0.8333, 0.5, 0.2364], ["C", 0.0, 0.8333, 0.2364], ["C", 0.0, 0.3333, 0.2364], ["H", 0.1667, 0.6667, 0.2601], ["H", 0.3333, 0.0, 0.2601], ["H", 0.1667, 0.1667, 0.2601], ["H", 0.3333, 0.5, 0.2601], ["H", 0.5, 0.8333, 0.2601], ["H", 0.5, 0.3333, 0.2601], ["H", 0.6667, 0.6667, 0.2601], ["H", 0.8333, 0.0, 0.2601], ["H", 0.6667, 0.1667, 0.2601], ["H", 0.8333, 0.5, 0.2601], ["H", 0.0, 0.8333, 0.2601], ["H", 0.0, 0.3333, 0.2601], ["O", 0.4915, 0.0386, 0.6411], ["La", 0.2013, 0.7026, 0.6777], ["O", 0.1639, 0.4585, 0.6843], ["B", 0.6649, 0.6694, 0.6508], ["O", 0.1382, 0.4555, 0.8645], ["O", 0.0807, 0.7555, 0.8593], ["La", 0.5637, 0.236, 0.765], ["B", 0.9215, 0.9876, 0.8743], ["O", 0.3128, 0.4282, 0.7365], ["B", 0.6049, 0.6755, 0.7068], ["La", 0.9719, 0.8812, 0.6803], ["O", 0.9966, 0.9703, 0.9628], ["B", 0.7463, 0.0055, 0.9496], ["B", 0.4154, 0.1087, 0.8273], ["O", 0.2089, 0.3343, 0.9625], ["O", 0.2415, 0.0139, 0.6934], ["O", 0.9777, 0.1529, 0.7958], ["B", 0.9617, 0.6261, 0.8607], ["La", 0.7304, 0.6943, 0.7826], ["B", 0.4469, 0.9579, 0.8655], ["O", 0.3678, 0.1819, 0.6414], ["O", 0.2142, 0.3025, 0.8412], ["O", 0.0282, 0.9989, 0.8888], ["B", 0.3457, 0.3309, 0.9534], ["O", 0.6077, 0.6697, 0.8299], ["B", 0.0907, 0.2728, 0.7838], ["O", 0.3027, 0.6861, 0.9634], ["O", 0.8367, 0.3121, 0.7644], ["O", 0.663, 0.8037, 0.6396], ["La", 0.5731, 0.7738, 0.8792], ["O", 0.1173, 0.6786, 0.7323], ["La", 0.6329, 0.9617, 0.6752], ["O", 0.0002, 0.4952, 0.9638], ["B", 0.3248, 0.2863, 0.829], ["O", 0.6778, 0.3579, 0.9645], ["O", 0.8042, 0.6808, 0.6407], ["O", 0.4083, 0.9255, 0.7012], ["O", 0.3091, 0.7416, 0.7987], ["O", 0.7361, 0.0173, 0.9197], ["O", 0.3783, 0.5534, 0.9084], ["O", 0.8698, 0.6004, 0.7185], ["O", 0.5005, 0.7117, 0.7081], ["O", 0.6505, 0.6252, 0.7304], ["O", 0.0866, 0.3979, 0.7788], ["O", 0.5514, 0.4996, 0.8892], ["La", 0.0048, 0.8316, 0.9252], ["B", 0.6856, 0.9401, 0.7633], ["B", 0.8, 0.1643, 0.908], ["O", 0.0079, 0.0084, 0.6412], ["La", 0.7039, 0.339, 0.8541], ["O", 0.4735, 0.4642, 0.9644], ["La", 0.0806, 0.7743, 0.8065], ["O", 0.8186, 0.1354, 0.9647], ["B", 0.1159, 0.4214, 0.6567], ["O", 0.3418, 0.1956, 0.9642], ["O", 0.0391, 0.4828, 0.6428], ["O", 0.8382, 0.5874, 0.8451], ["O", 0.0735, 0.1352, 0.7045], ["O", 0.4511, 0.8702, 0.8424], ["O", 0.3475, 0.6976, 0.6424], ["O", 0.6322, 0.3026, 0.6415], ["B", 0.2369, 0.4334, 0.8502], ["B", 0.2226, 0.7436, 0.9502], ["O", 0.7583, 0.7176, 0.905], ["O", 0.7985, 0.1328, 0.6421], ["B", 0.3696, 0.0244, 0.6947], ["O", 0.4974, 0.1746, 0.6845], ["O", 0.5691, 0.8086, 0.7678], ["O", 0.5351, 0.5355, 0.6414], ["O", 0.9511, 0.9129, 0.8055], ["B", 0.9612, 0.4145, 0.7796], ["O", 0.463, 0.9233, 0.893], ["La", 0.2955, 0.2959, 0.6889], ["O", 0.6858, 0.6894, 0.682], ["La", 0.3235, 0.6484, 0.7501], ["O", 0.8961, 0.3136, 0.843], ["O", 0.4566, 0.413, 0.822], ["O", 0.9424, 0.2475, 0.906], ["La", 0.1214, 0.4627, 0.9237], ["O", 0.2164, 0.2696, 0.7784], ["O", 0.9586, 0.5063, 0.8775], ["B", 0.9256, 0.0078, 0.7914], ["O", 0.4991, 0.0166, 0.9637], ["O", 0.8046, 0.9618, 0.8622], ["O", 0.6279, 0.4027, 0.7079], ["O", 0.8176, 0.626, 0.9634], ["O", 0.7023, 0.208, 0.9002], ["B", 0.4831, 0.5471, 0.8322], ["O", 0.6816, 0.8705, 0.9628], ["B", 0.4248, 0.459, 0.907], ["B", 0.9927, 0.4134, 0.8605], ["O", 0.1758, 0.7183, 0.9224], ["O", 0.8244, 0.9791, 0.7032], ["O", 0.3097, 0.1548, 0.8276], ["O", 0.8193, 0.9465, 0.7687], ["O", 0.4395, 0.0805, 0.8593], ["O", 0.3657, 0.2404, 0.7434], ["O", 0.1789, 0.8299, 0.9659], ["B", 0.6265, 0.2777, 0.7024], ["O", 0.9224, 0.2054, 0.7294], ["O", 0.7189, 0.483, 0.9202], ["O", 0.365, 0.327, 0.9213], ["O", 0.6962, 0.4768, 0.7592], ["O", 0.9689, 0.751, 0.7602], ["B", 0.8039, 0.2001, 0.743], ["O", 0.6836, 0.0627, 0.7545], ["O", 0.1596, 0.3358, 0.6414], ["O", 0.5546, 0.2114, 0.8152], ["O", 0.3717, 0.5546, 0.8468], ["O", 0.9707, 0.528, 0.7936], ["O", 0.6982, 0.2194, 0.7157], ["B", 0.9868, 0.6735, 0.7381], ["B", 0.3785, 0.8587, 0.8156], ["B", 0.9388, 0.108, 0.7125], ["O", 0.1319, 0.8102, 0.6425], ["B", 0.5002, 0.1787, 0.6499], ["O", 0.3532, 0.9728, 0.8098], ["B", 0.7415, 0.4896, 0.9504], ["B", 0.6824, 0.5744, 0.9049], ["La", 0.488, 0.1297, 0.9246], ["B", 0.7173, 0.5272, 0.7287], ["B", 0.3006, 0.3148, 0.7528]]}, "definitions": "The barrier for holes is the channel's valence edge less the insulator's, and that for electrons is the insulator's conduction edge less the channel's. By our own rule, the glass's valence edge passes over one filled level for every 20 anions, which in oxides usually puts it 0.2 to 0.7 eV under the highest, and with nitrogen can put it further. Its conduction edge passes over up to as many empty levels that are spread over fewer than ten atoms.", "run_times": ["r²SCAN and HSE06 on the channel's crystal (8 atoms): 8 s on 16 vCPUs (Intel Xeon).", "melt, quench and vibrations of the glass with PET-MAD, 6 runs (115 atoms): 2,564 to 2,788 s each on 4 vCPUs (AMD EPYC).", "r²SCAN relaxation of the glass in the DFT code, 6 runs (115 atoms): 233 to 749 s each on 16 vCPUs (AMD EPYC).", "levels of the glass in the DFT code, once with HSE06 and twice with dielectric-dependent PBE0, 6 runs (115 atoms): 263 to 948 s each on 16 vCPUs (AMD EPYC, Intel Xeon).", "melt and quench of the insulator on the channel with PET-MAD, 10 runs (290 atoms): 742 to 2,698 s each on 16 vCPUs (AMD EPYC, Intel Xeon).", "r²SCAN relaxation of the stack in the DFT code, 10 runs (386 atoms): 237 to 485 s each on 16 vCPUs (AMD EPYC, Intel Xeon)."]}